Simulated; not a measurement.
{"formula": "Au3BiSb", "space_group": "P-1", "property": "Bader charges", "method": {"name": "r²SCAN, with Bader's analysis of the density", "program": "our DFT code", "known_error": "In our tests on over 100 crystals, our DFT code's and VASP's mean charges of an element differed by 0.01 e in the median, and by about 0.3 e at most, in perchlorates, where our DFT code's match a calculation with all the electrons."}, "notes": ["Sites are numbered by element in the order of the structure's list, and are given only where an element's atoms differ by 0.05 e or more.", "A Bader charge is not an oxidation state: in a salt it's usually smaller, and in an alloy it also counts how the atoms share the space.", "Our own script averages the atoms' charges, and gives any maximum of the density on a bond between two like atoms of a non-metal or metalloid to those atoms.", "Electrons between the atoms, as in an electride, count as an atom's unless the density has a maximum there.", "The values leave out spin–orbit coupling."], "structure": {"cell": {"a": 5.927, "b": 6.325, "c": 7.325, "alpha": 76.96, "beta": 64.43, "gamma": 66.18}, "sites": [["Au", "2i", 0.289, 0.6287, 0.2088], ["Au", "2i", 0.2983, 0.2041, 0.099], ["Au", "2i", 0.4392, 0.8193, 0.6441], ["Bi", "2i", 0.2188, 0.4293, 0.7165], ["Sb", "1a", 0, 0, 0], ["Sb", "1b", 0, 0, 0.5]], "relaxed_in": "r²SCAN", "starting_structure": "a calculated one from the Alexandria database"}, "values": {"mean_charges_e": {"Au": -0.39, "Bi": 0.7, "Sb": 0.47}, "charges_of_unlike_sites_e": {"Au1": -0.37, "Au2": -0.37, "Au3": -0.43}, "mean_basin_volumes_Å3": {"Au": 22.3, "Bi": 23.7, "Sb": 22.6}}, "ground_state": {"method": "r²SCAN", "program": "our DFT code", "energy_above_hull_meV_per_atom": 99, "magnetic_order": "none"}, "run_times": {"this_property": ["Our DFT code, r²SCAN single point with Bader charges (10 atoms, 432 k-points): 40 s on 16 vCPUs (Intel Xeon)."]}}